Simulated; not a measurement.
{"formula": "Mg6Sn3Bi", "space_group": "Cmc2_1", "property": "plasma frequency and Fermi velocity", "method": {"name": "r²SCAN", "program": "The DFT code and BoltzTraP2 26.3.1", "known_error": "In our tests on 28 metals, its plasma frequencies missed the measured ones by 13% in the median and were mostly too high, most of all in the magnets Fe and FeSn, at 1.7 and 2.6 times the measured."}, "notes": ["BoltzTraP2 interpolated the bands from 3344 irreducible k-points. The sums over the Fermi surface are at 300 K, without spin–orbit coupling. The plasma frequency is Drude's, unscreened. All electrons are taken to have one mean free path λ, which isn't calculated. Correlations that make electrons heavier are left out.", "The remaining notes are on the crystal's structure and ground state.", "r²SCAN puts grey tin, the reference for Sn, about 0.1 eV per atom too far below white tin, the metal (against the real difference in Mehl et al., arXiv:2010.07168). So a metal's formation energy can be about 0.1 eV too high for each Sn atom, as our fit to measured intermetallics also finds, with a wide scatter. That changes its energy above the hull only where elemental Sn is a competing phase."], "structure": {"cell": {"a": 9.504, "b": 15.385, "c": 7.329}, "sites": [["Mg", "4a", 0, 0.0417, 0], ["Mg", "4a", 0, 0.261, 0.1689], ["Mg", "8b", 0.1799, 0.4866, 0.1102], ["Mg", "8b", 0.2057, 0.2906, 0.5149], ["Sn", "4a", 0, 0.411, 0.3771], ["Sn", "8b", 0.1566, 0.1123, 0.3384], ["Bi", "4a", 0, 0.203, 0.7957]], "relaxed_in": "r²SCAN", "starting_structure": "a calculated one from the Alexandria database"}, "values": {"plasma_frequency_eV": 2.19, "rms_fermi_velocity_1e5_m_per_s": 3.83, "resistivity_times_mean_free_path_1e-16_ohm_m2": 43.1, "lowest_plasma_frequency_eV": 1.38, "highest_plasma_frequency_eV": 3.05, "resistivity_times_mean_free_path_along_best_axis_1e-16_ohm_m2": 24.6, "resistivity_times_mean_free_path_along_worst_axis_1e-16_ohm_m2": 89.1}, "ground_state": {"method": "r²SCAN", "program": "dft", "energy_above_hull_meV_per_atom": 120, "magnetic_order": "none"}, "notes_on_the_results": {"notes": ["The plasma frequency is 3.05 eV along c, 1.79 along b and 1.38 along a, with a root mean square of 2.19. On their own k-mesh, these sums have 0.34 states per eV and atom at the Fermi level.", "The resistivity times λ is 24.6 × 10⁻¹⁶ Ω m² along c, 56.4 along b and 89.1 along a, with a harmonic mean of 43.1."]}, "run_times": {"this_property": ["r²SCAN single point with band energies, 12 runs (20 atoms, 90 k-points): from 34 s (bands at 36 k-points) to 17 min (bands at 1,672 k-points) on 16 vCPUs (Intel Xeon), summing to 51 min.", "BoltzTraP2, band interpolation and Boltzmann transport, 5 runs (20 atoms, 4 bands): from 2 s (36 irreducible k-points) to 8 s (1,221 irreducible k-points) on 4 vCPUs (AMD EPYC), summing to 20 s.", "BoltzTraP2, band interpolation and Boltzmann transport (20 atoms, 4 bands, 3,344 irreducible k-points): 33 s on 32 vCPUs (AMD EPYC).", "Together these used 14 vCPU-hours."]}}